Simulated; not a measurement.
{"formula": "CaNiSi2O6", "space_group": "C2/c", "property": "magnetic ordering temperature, exchange couplings and magnons", "method": {"name": "r²SCAN+U (U = 2.4 eV on Ni) fit to collinear orders' energies, with a classical Monte Carlo", "program": "The DFT code and UppASD 6.0.2", "known_error": "On oxides and fluorides with a U it was mostly too low, and came within a quarter of the measured ordering temperature for 7 of 9 in our first test but only 1 of 11 in a second, where it gave 0.1 to 2 times the measured one, and it was far too high for a ferromagnetic iodide."}, "notes": ["The couplings are from the energies of collinear orders, with the relaxed crystal held. 14 runs were made, in cells of up to 40 atoms. The k-meshes have 24 to 45 points.", "The magnons are from linear spin-wave theory without anisotropy.", "The Curie–Weiss temperature is much rougher than an ordering temperature, and can have the wrong sign where couplings compete.", "A coupling's neighbours are the number of such pairs that an atom of its first site has, on average.", "With the same couplings, quantum spins S would have mean-field and Curie–Weiss temperatures (S + 1)/S times as large as these classical ones.", "With a U the couplings and magnons may still be too strong. Classical spins order too low, which can hide that in the temperature.", "The remaining notes are on the crystal's structure and ground state.", "In our tests on oxides of divalent Mn or Ni, the gap in r²SCAN with a U was mostly too narrow, by up to 1.8 eV.", "r²SCAN+U can choose the wrong magnetic order, or give one to a crystal that really has none."], "values": {"neel_temperature_K": 13, "mean_field_temperature_K": 21, "curie_weiss_temperature_K": 6.3, "model_keeps_the_order": true, "magnon_bandwidth_meV": 8.7, "fastest_magnon_speed_km_per_s": 1.3, "slowest_magnon_speed_km_per_s": 1.1, "mean_spins_with_what_they_induce_μB": {"Ni": 2.0}, "chief_couplings": [{"pair": "Ni–Ni", "distance_Å": 3.08, "neighbours": 2, "spins": "parallel", "J_meV": 1.72}, {"pair": "Ni–Ni", "distance_Å": 5.24, "neighbours": 2, "spins": "parallel", "J_meV": 0.02}, {"pair": "Ni–Ni", "distance_Å": 5.63, "neighbours": 2, "spins": "opposed", "J_meV": -0.61}, {"pair": "Ni–Ni", "distance_Å": 6.6, "neighbours": 4, "spins": "opposed", "J_meV": -0.16}, {"pair": "Ni–Ni", "distance_Å": 6.76, "neighbours": 2, "spins": "opposed", "J_meV": 0.01}]}, "structure": {"cell": {"a": 9.764, "b": 8.89, "c": 5.24, "beta": 105.92}, "sites": [["Ca", "4e", 0, 0.2024, 0.25], ["Ni", "4e", 0, 0.5908, 0.25], ["Si", "8f", 0.2128, 0.0931, 0.7719], ["O", "8f", 0.1161, 0.413, 0.143], ["O", "8f", 0.1396, 0.2511, 0.6799], ["O", "8f", 0.1486, 0.0187, 0.0067]], "relaxed_in": "r²SCAN+U (U = 2.4 eV on Ni)", "starting_structure": "a measured one from the Crystallography Open Database"}, "measured": ["The measured magnetic order is antiferromagnetic (quoted by Henderson et al., 2012).", "A real order can be non-collinear, or repeat over a longer distance than any of the few arrangements that are calculated."], "ground_state": {"method": "r²SCAN+U", "program": "dft", "energy_above_hull_meV_per_atom": 0, "magnetic_order": "antiferromagnetic"}, "notes_on_the_results": {"notes": ["They are fitted to E = −Σ J e·e over pairs of unit vectors, so a positive J favours parallel spins. There are 5 couplings, out to 6.8 Å, which take in those of longer bonds. The fit misses the energies by 0.00 meV per spin, where those energies span 4.6 meV per spin.", "All of one atom's couplings add up to: Ni +5.34 meV. In such a sum each counts as positive where it favours this order. In the model, parallel spins lie 1.9 meV per spin above this order, with the structure held.", "In the model this order is stable against every small turn, so no spiral, canting or other order lies lower."]}, "run_times": {"this_property": ["r²SCAN+U single point, 12 runs (40 atoms, spin-polarised): from 13 s to 50 s (both of those: 24 k-points) on 16 vCPUs, summing to 5.5 min.", "r²SCAN+U single point, 2 runs (20 atoms, 45 k-points, spin-polarised): 26 to 34 s each on 4 vCPUs.", "UppASD, classical Heisenberg Monte Carlo temperature scan with the model's ground state and spin waves (4 spins and 24 couplings per cell, supercells of some thousands of spins): 22 s on 16 vCPUs (AMD EPYC).", "Together these used 98 vCPU-minutes."]}}